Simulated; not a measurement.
{"material": "amorphous SiO₂/largely crystalline HfO₂ with an oxide layer of 50% La and 50% Lu, at 10.9×10¹⁴ cations/cm²", "family": "thinner and thicker dipole layers between amorphous silica and largely crystalline hafnia", "design": {"dopant": "La", "codopant": "Lu", "share": 50, "cations": 12}, "added_cations_1e14_per_cm2": {"La": 5.44, "Lu": 5.44}, "method": "Learned potentials made this structure. NEP89 quenched the two films, and PET-MAD relaxed them, and then, with every mass set to 25 u, melted the middle of the stack at 5000 K, held it at 3200 K for 4.5 ps, cooled it to 1400 K in 9 ps and then to 100 K, and relaxed it. r²SCAN at 500 eV (PAW, Γ point, dipole correction) then relaxed it for up to 12 steps, towards 0.12 eV/Å. Atoms tagged 0 stayed where the potentials put them, and those tagged 2 moved as one body. The undoped stacks' and crystalline oxides' values were calculated beforehand in the DFT code, with the same PAW files. A threshold shift is the vacuum step of a blank, which is the same stack with a layer of HfO₂, less this stack's. The blank's layer has as many cations as this one. What HSE06 adds to the blank is taken from a blank with eight. No cell was tested for whether bonds still join the silica to the hafnia.", "check_against_measurements": "At this dose the method failed its check. With La, Al and Y, mean shifts from the blank were 0.37 V off, where predicting no shift gives 0.29, though the three came out in the measured order. From the stack with no layer, which wasn't the check's zero, they were 0.20 V off. The measured values were interpolated or scaled from other doses, and the other elements and quantities are unchecked at this one. Measured with La alone, in other stacks: −55 mV for each 10¹⁴/cm² (Suarez-Segovia et al., IEEE Electron Device Letters), and −0.35 V from a cap of unknown dose (Sato et al., VLSI Symposium 2008). No measured shift was compared for Lu.", "limits": "There is no silicon channel, gate metal or fixed charge, and the layer was put at the interface by hand. The potentials have no explicit long-range electrostatics. PET-MAD's energies favour large dipoles more than r²SCAN's do, so it probably exaggerates differences between layers. The slab's free faces can set its gap. The melt's height is fixed by an assumed volume for each oxide, which the added thickness mostly repeats.", "note": "This is one small glass. Its step scatters from glass to glass by 0.6 to 1.2 V, depending on the layer, so only the mean of many is a prediction. A state's shares are as the DFT code divides it among the atoms, and another division would give other shares.", "zero_of_the_shifts": "The blank only adds HfO₂ to HfO₂, which should shift nothing, yet its vacuum step lies 0.41 ± 0.05 V from that of the stack with no layer, for an unknown cause. So the zero of these shifts is unsure by about that much, and those from the blank were mostly more negative than the measured ones.", "threshold_shift_of_all_cells_V": {"mean": -0.626, "standard_error": 0.07, "cells": 127, "mean_from_the_stack_with_no_layer": -0.213}, "r2SCAN": {"vacuum_step_hafnia_less_silica_eV": -0.73, "slab_gap_eV": 3.584, "highest_filled_state_shares": {"O": 0.92, "Si": 0.0, "Hf": 0.03, "Lu": 0.04, "La": 0.0}, "lowest_empty_state_shares": {"O": 0.4, "Si": 0.0, "Hf": 0.6, "Lu": 0.0, "La": 0.0}, "threshold_shift_V": -1.201, "largest_force_left_eV_per_angstrom": 0.113, "dopants": {"La": {"effective_coordination_number": 5.66, "oxygen_bond_angstrom": 2.427, "share_of_its_oxygens_on_Si": 0.48, "share_of_its_oxygens_on_Hf": 0.55}, "Lu": {"effective_coordination_number": 5.09, "oxygen_bond_angstrom": 2.189, "share_of_its_oxygens_on_Si": 0.32, "share_of_its_oxygens_on_Hf": 0.61}}, "Si_O_Si_bridges": 40, "oxygens_on_one_Si": 16, "O_O_bonds": 0}, "structure_from_the_learned_potentials": {"cell_angstrom": [10.5, 10.5, 31.0], "elements": "O O O Si O Si O Si O O O Si Si O Si O Si O O Si O O O Si Si O O O Si Si O Si O Si O Si O Si O Si O O Si O Si O O O O Si O O O O O O O O O O Si O Si O Si O O O O O Si O O O O O Hf O Hf Hf Hf Hf O O O O Hf O O Hf O O Hf O O Hf O O Hf O O O Hf O O O O Hf O Hf Hf O O O Hf O Hf O Hf O Hf O O Hf O O O O O O O O O O Hf Hf O Hf O Hf O O Hf O O Lu O O O O O La Lu O O O O O Lu Lu La O O O La Lu Lu O La O O O La La", "tags": "000101100101110000010110110111000110101010011011010010101100001101010001111121112211212122222212221121112121221222111212111222212112112122122112111111111111111111111111111111", "positions_angstrom": [[5.747, 2.725, 7.83], [1.735, 3.892, 5.862], [0.318, 4.396, 8.008], [6.296, 2.999, 9.331], [6.294, 5.914, 7.69], [3.772, 3.383, 13.711], [2.604, 4.514, 9.72], [0.259, 4.372, 6.381], [9.318, 0.576, 5.6], [10.09, 9.708, 12.531], [5.131, 6.697, 5.595], [10.353, 4.869, 12.12], [1.048, 4.931, 9.394], [9.885, 0.853, 10.237], [8.843, 1.992, 6.26], [10.344, 5.91, 5.978], [7.461, 5.685, 8.792], [9.013, 8.357, 6.24], [1.593, 8.544, 7.964], [6.738, 7.152, 13.931], [6.5, 4.325, 5.64], [5.289, 8.553, 10.177], [8.972, 5.744, 12.075], [5.953, 2.95, 6.241], [1.241, 8.133, 9.486], [6.048, 7.471, 12.456], [3.918, 0.04, 8.827], [0.185, 4.335, 10.606], [0.755, 3.856, 16.934], [4.037, 8.907, 9.216], [9.634, 3.344, 5.77], [9.035, 6.769, 6.442], [1.346, 0.962, 8.632], [3.877, 4.619, 10.73], [6.833, 1.812, 10.315], [6.416, 5.857, 6.061], [10.429, 8.749, 10.237], [2.049, 9.017, 6.482], [5.114, 3.718, 10.166], [10.226, 0.905, 8.663], [6.996, 6.47, 10.141], [4.352, 7.884, 7.933], [3.193, 3.701, 6.59], [1.023, 6.545, 9.464], [5.718, 7.163, 10.907], [0.735, 9.336, 5.624], [2.687, 8.583, 10.147], [5.362, 2.915, 13.899], [9.304, 1.963, 7.829], [6.811, 0.582, 11.508], [8.743, 6.346, 8.015], [9.842, 10.011, 7.937], [4.45, 6.139, 10.795], [4.4, 3.028, 5.677], [7.909, 9.939, 11.005], [3.531, 5.275, 7.071], [3.642, 4.548, 14.829], [8.071, 8.05, 14.088], [7.236, 1.981, 5.925], [2.794, 10.474, 6.589], [9.833, 9.723, 6.336], [7.792, 6.409, 5.487], [9.568, 9.971, 11.051], [2.834, 2.082, 13.82], [3.943, 6.858, 6.697], [7.419, 1.257, 12.884], [7.516, 4.09, 9.11], [6.953, 5.539, 13.972], [2.828, 7.73, 5.884], [3.059, 2.506, 7.712], [2.815, 0.906, 7.942], [5.318, 0.166, 11.898], [9.182, 8.082, 21.874], [2.225, 2.83, 21.876], [10.42, 0.742, 15.662], [2.119, 0.076, 18.317], [0.465, 5.604, 25.083], [5.5, 9.815, 17.99], [5.707, 3.994, 19.392], [0.43, 1.75, 21.339], [2.216, 8.269, 23.978], [7.464, 5.605, 25.083], [9.36, 0.398, 21.245], [4.48, 5.352, 20.213], [7.465, 6.858, 23.499], [6.983, 10.482, 20.132], [9.214, 8.268, 23.981], [0.336, 2.219, 19.448], [7.462, 4.134, 23.695], [5.711, 3.018, 23.985], [0.463, 9.384, 23.695], [9.213, 4.457, 25.51], [7.466, 0.353, 25.089], [7.462, 1.607, 23.507], [9.798, 3.078, 17.112], [0.464, 0.352, 25.089], [5.719, 9.706, 25.51], [2.214, 4.455, 25.513], [0.244, 0.938, 17.686], [3.805, 7.898, 19.657], [7.467, 9.386, 23.692], [5.69, 7.766, 21.704], [7.654, 6.69, 21.306], [7.19, 2.467, 19.526], [5.709, 1.65, 25.461], [9.508, 5.881, 20.646], [2.212, 6.898, 25.451], [6.516, 1.332, 14.835], [5.714, 6.9, 25.453], [3.963, 5.605, 25.081], [3.774, 6.737, 21.41], [3.961, 4.132, 23.693], [9.212, 9.704, 25.513], [9.216, 1.648, 25.461], [0.487, 7.011, 21.353], [7.428, 7.891, 19.688], [5.657, 8.978, 19.879], [2.211, 1.645, 25.464], [6.988, 0.832, 18.009], [5.711, 4.459, 25.507], [3.82, 1.632, 21.352], [7.045, 4.942, 20.704], [1.942, 0.411, 21.214], [2.212, 3.015, 23.988], [0.464, 6.857, 23.498], [3.964, 6.858, 23.498], [2.216, 9.703, 25.508], [5.708, 2.43, 21.855], [9.216, 6.898, 25.455], [0.664, 4.389, 15.416], [2.306, 8.161, 21.898], [0.464, 1.605, 23.506], [7.838, 2.966, 14.836], [2.025, 5.907, 20.694], [9.212, 3.017, 23.987], [2.384, 9.449, 19.98], [3.961, 1.606, 23.506], [5.717, 8.269, 23.979], [9.148, 2.904, 21.767], [3.966, 0.352, 25.088], [3.969, 9.385, 23.695], [3.174, 8.581, 14.446], [7.605, 1.57, 21.345], [0.464, 4.132, 23.696], [6.03, 2.159, 16.795], [9.133, 9.362, 19.725], [4.31, 4.251, 17.781], [4.288, 10.234, 20.713], [10.084, 9.403, 17.64], [0.619, 8.446, 19.953], [7.556, 0.117, 16.094], [9.055, 4.073, 19.25], [9.924, 2.668, 14.855], [5.814, 7.359, 15.251], [1.036, 4.978, 18.031], [0.906, 5.927, 12.751], [4.793, 0.247, 15.155], [0.186, 7.836, 14.843], [4.468, 8.67, 16.107], [2.974, 5.757, 18.552], [3.726, 1.751, 17.36], [7.0, 4.7, 18.01], [4.34, 2.314, 19.544], [9.904, 3.506, 12.898], [5.902, 4.686, 15.993], [9.852, 7.589, 12.978], [9.426, 9.349, 15.67], [1.688, 2.512, 16.985], [3.438, 10.413, 13.213], [3.293, 7.068, 16.929], [8.866, 0.767, 18.488], [3.583, 4.078, 12.213], [2.05, 6.46, 14.931], [7.499, 3.805, 12.609]]}, "structure_after_r2SCAN": {"cell_angstrom": [10.5, 10.5, 31.0], "elements": "O O O Si O Si O Si O O O Si Si O Si O Si O O Si O O O Si Si O O O Si Si O Si O Si O Si O Si O Si O O Si O Si O O O O Si O O O O O O O O O O Si O Si O Si O O O O O Si O O O O O Hf O Hf Hf Hf Hf O O O O Hf O O Hf O O Hf O O Hf O O Hf O O O Hf O O O O Hf O Hf Hf O O O Hf O Hf O Hf O Hf O O Hf O O O O O O O O O O Hf Hf O Hf O Hf O O Hf O O Lu O O O O O La Lu O O O O O Lu Lu La O O O La Lu Lu O La O O O La La", "tags": "000101100101110000010110110111000110101010011011010010101100001101010001111121112211212122222212221121112121221222111212111222212112112122122112111111111111111111111111111111", "positions_angstrom": [[5.747, 2.725, 7.83], [1.735, 3.892, 5.862], [0.318, 4.396, 8.008], [6.311, 2.992, 9.313], [6.294, 5.914, 7.69], [3.829, 3.349, 13.566], [2.71, 4.575, 9.584], [0.259, 4.372, 6.381], [9.318, 0.576, 5.6], [10.042, 9.749, 12.528], [5.131, 6.697, 5.595], [10.431, 4.805, 11.962], [1.129, 4.922, 9.338], [9.909, 0.856, 10.238], [8.843, 1.992, 6.26], [10.344, 5.91, 5.978], [7.461, 5.685, 8.792], [9.013, 8.357, 6.24], [1.593, 8.544, 7.964], [6.822, 7.148, 13.781], [6.5, 4.325, 5.64], [5.319, 8.567, 10.114], [9.062, 5.682, 11.819], [5.953, 2.95, 6.241], [1.261, 8.114, 9.485], [6.05, 7.595, 12.392], [3.918, 0.04, 8.827], [0.343, 4.197, 10.51], [0.873, 3.841, 16.639], [4.046, 8.914, 9.203], [9.634, 3.344, 5.77], [9.035, 6.769, 6.442], [1.346, 0.962, 8.632], [3.91, 4.635, 10.676], [6.88, 1.765, 10.196], [6.416, 5.857, 6.061], [10.468, 8.73, 10.274], [2.049, 9.017, 6.482], [5.174, 3.718, 10.192], [10.226, 0.905, 8.663], [7.003, 6.483, 10.125], [4.352, 7.884, 7.933], [3.193, 3.701, 6.59], [1.024, 6.533, 9.435], [5.732, 7.195, 10.873], [0.735, 9.336, 5.624], [2.706, 8.571, 10.14], [5.423, 2.883, 13.623], [9.304, 1.963, 7.829], [6.852, 0.536, 11.378], [8.743, 6.346, 8.015], [9.842, 10.011, 7.937], [4.481, 6.152, 10.8], [4.4, 3.028, 5.677], [7.924, 9.873, 10.859], [3.531, 5.275, 7.071], [3.756, 4.505, 14.692], [8.191, 7.982, 13.894], [7.236, 1.981, 5.925], [2.794, 10.474, 6.589], [9.833, 9.723, 6.336], [7.792, 6.409, 5.487], [9.561, 9.977, 11.035], [2.899, 2.054, 13.743], [3.943, 6.858, 6.697], [7.528, 1.207, 12.705], [7.516, 4.09, 9.11], [6.979, 5.538, 13.683], [2.828, 7.73, 5.884], [3.059, 2.506, 7.712], [2.815, 0.906, 7.942], [5.357, 0.167, 11.755], [9.326, 8.073, 21.545], [2.383, 2.799, 21.544], [10.545, 0.718, 15.386], [2.29, 0.02, 17.983], [0.616, 5.566, 24.752], [5.629, 9.799, 17.719], [5.845, 3.928, 19.136], [0.586, 1.725, 21.011], [2.366, 8.23, 23.647], [7.614, 5.566, 24.752], [9.523, 0.378, 20.917], [4.599, 5.248, 19.992], [7.616, 6.819, 23.168], [7.133, 10.44, 19.859], [9.365, 8.23, 23.65], [0.479, 2.175, 19.126], [7.613, 4.095, 23.364], [5.862, 2.979, 23.654], [0.614, 9.345, 23.364], [9.363, 4.418, 25.179], [7.616, 0.314, 24.758], [7.613, 1.568, 23.176], [9.905, 3.084, 16.834], [0.615, 0.313, 24.758], [5.869, 9.667, 25.179], [2.365, 4.416, 25.181], [0.392, 0.887, 17.402], [3.978, 7.844, 19.334], [7.617, 9.347, 23.361], [5.845, 7.732, 21.392], [7.806, 6.665, 20.982], [7.354, 2.424, 19.23], [5.86, 1.611, 25.13], [9.652, 5.881, 20.327], [2.363, 6.859, 25.119], [6.589, 1.313, 14.613], [5.864, 6.862, 25.122], [4.113, 5.566, 24.75], [3.93, 6.705, 21.096], [4.111, 4.093, 23.362], [9.363, 9.665, 25.182], [9.366, 1.609, 25.13], [0.636, 7.006, 21.026], [7.575, 7.857, 19.354], [5.808, 8.946, 19.584], [2.362, 1.606, 25.132], [7.121, 0.808, 17.742], [5.862, 4.421, 25.176], [3.972, 1.585, 21.024], [7.197, 4.914, 20.42], [2.092, 0.389, 20.852], [2.362, 2.976, 23.657], [0.614, 6.818, 23.166], [4.115, 6.819, 23.166], [2.367, 9.664, 25.177], [5.856, 2.428, 21.523], [9.367, 6.86, 25.124], [0.766, 4.368, 15.122], [2.456, 8.136, 21.573], [0.614, 1.566, 23.175], [7.875, 2.981, 14.603], [2.162, 5.905, 20.362], [9.363, 2.978, 23.656], [2.545, 9.408, 19.651], [4.112, 1.567, 23.174], [5.867, 8.23, 23.648], [9.308, 2.882, 21.442], [4.117, 0.314, 24.757], [4.119, 9.346, 23.363], [3.281, 8.565, 14.262], [7.774, 1.536, 21.035], [0.615, 4.093, 23.364], [6.166, 2.144, 16.534], [9.278, 9.321, 19.406], [4.457, 4.21, 17.54], [4.433, 10.171, 20.437], [10.244, 9.369, 17.329], [0.771, 8.441, 19.632], [7.673, 0.102, 15.807], [9.185, 4.059, 18.964], [9.967, 2.631, 14.643], [5.962, 7.33, 15.137], [1.17, 4.97, 17.723], [0.986, 5.882, 12.546], [4.86, 0.25, 14.962], [0.313, 7.804, 14.562], [4.58, 8.658, 15.927], [3.113, 5.705, 18.283], [3.843, 1.736, 17.005], [7.143, 4.665, 17.766], [4.534, 2.2, 19.215], [9.94, 3.457, 12.713], [6.035, 4.672, 15.765], [9.941, 7.536, 12.73], [9.548, 9.336, 15.358], [1.787, 2.493, 16.705], [3.445, 10.405, 13.045], [3.412, 7.039, 16.678], [9.0, 0.713, 18.184], [3.486, 4.052, 12.1], [2.163, 6.436, 14.715], [7.552, 3.774, 12.386]]}, "run_times": ["melt and quench of 2 cells with the learned potential PET-MAD, 64 runs (174 atoms): 2,757 to 5,370 s each on 4 vCPUs (AMD EPYC, Intel Xeon).", "r²SCAN relaxation, 128 runs (174 atoms): 119 to 1,285 s each on 16 vCPUs (AMD EPYC, Intel Xeon).", "HSE06 single point, 3 runs (174 atoms): 583 to 1,109 s each on 16 vCPUs (AMD EPYC, Intel Xeon)."]}